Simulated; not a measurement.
{"series": "on several surfaces: first InMe₃ binds at X–H and loses Me as CH₄; and in this step N₂O puts one oxygen into the grafted atom's bond to Me", "what_changes": "the surface", "about": "These values are gathered from the members' own records, and the series may have further members that aren't given here. A pair of members is compared in the methods that have both. The methods disagree on it if two put it in opposite orders, each by more than any stated margin, and it's otherwise too close to tell if one is within that margin. Signs are counted likewise. A percentage is null where the mean size is within the margin. Agreement between methods doesn't show that they're right.", "quantities": [{"quantity": "the barrier from the lowest earlier minimum on the surface to the saddle, in eV", "methods_and_checks": ["Plane-wave PAW DFT on slabs in VASP 6.6.1, with no zero-point terms. A learned potential proposed the structures, r²SCAN+rVV10 converged them, and any other method is a single point on those. This sort of step hasn't been checked against measurements. Where 17 of our saddles' energies from the gas were set against experiments, mostly for small molecules on silicon and metals, r²SCAN+rVV10 was off by 0.38 eV on average (70% of their mean size), and too low in 16. On the same structures the error was 0.30 eV (55%) in rev-vdW-DF2, 0.28 eV (51%) in RPBE. These checks, and any counts of repeated searches, are from calculations in our DFT code, another code. On our DFT code's structures for 81 cases, VASP's barriers and energies differed from that code's by a mean 0.016 eV in r²SCAN+rVV10 (1.4% of their mean size), by 0.009 eV or less in HSE06-D3(BJ) and RPBE (under 1%), and by 0.031 eV in rev-vdW-DF2 (3%). In the 38 quickest of 64 cases that were repeated whole, r²SCAN+rVV10's values differed by a median 0.013 eV (1%). But three of those searches ended with another path or site, and had values up to fourfold, or 1.5 eV, apart. RPBE has no dispersion term, so can put a state that dispersion binds, as it does a large adsorbed molecule, far too high. The methods' agreement is therefore also counted without it."], "members": [{"member": "hydroxylated bixbyite In₂O₃(111), with 3.4 bridging OH per nm²", "r²SCAN+rVV10": 2.12, "HSE06-D3(BJ)": 2.43, "rev-vdW-DF2": 1.88, "RPBE": 1.82}, {"member": "α-cristobalite SiO₂(101) with 4.9 single silanols per nm²", "r²SCAN+rVV10": 2.02, "HSE06-D3(BJ)": 2.3, "rev-vdW-DF2": 1.89, "RPBE": 2.0}], "agreement": {"margin": 0.03, "all methods but RPBE": {"on_each_member's_sign": {"agree": 2, "disagree": 0}, "on_each_pair's_order": {"agree": 0, "disagree": 0, "too_close_to_tell": 1}}, "all methods": {"on_each_member's_sign": {"agree": 2, "disagree": 0}, "on_each_pair's_order": {"agree": 0, "disagree": 1}}, "HSE06-D3(BJ) against r²SCAN+rVV10": {"on_each_member's_sign": {"agree": 2, "disagree": 0}, "on_each_pair's_order": {"agree": 1, "disagree": 0}, "mean_difference": 0.295, "mean_absolute_difference_as_percent_of_the_mean_size": 14.3, "mean_absolute_difference_in_changes_between_members_as_percent_of_their_mean_size": 30.0}, "rev-vdW-DF2 against r²SCAN+rVV10": {"on_each_member's_sign": {"agree": 2, "disagree": 0}, "on_each_pair's_order": {"agree": 0, "disagree": 0, "too_close_to_tell": 1}, "mean_difference": -0.185, "mean_absolute_difference_as_percent_of_the_mean_size": 8.9, "mean_absolute_difference_in_changes_between_members_as_percent_of_their_mean_size": 110.0}, "RPBE against r²SCAN+rVV10": {"on_each_member's_sign": {"agree": 2, "disagree": 0}, "on_each_pair's_order": {"agree": 0, "disagree": 1}, "mean_difference": -0.16, "mean_absolute_difference_as_percent_of_the_mean_size": 7.7, "mean_absolute_difference_in_changes_between_members_as_percent_of_their_mean_size": 280.0}}}, {"quantity": "the largest rise on the whole way from the reactants to the products, any desorption included, in eV", "methods_and_checks": ["Plane-wave PAW DFT on slabs in VASP 6.6.1, with no zero-point terms. A learned potential proposed the structures, r²SCAN+rVV10 converged them, and any other method is a single point on those. This sort of step hasn't been checked against measurements. Where 17 of our saddles' energies from the gas were set against experiments, mostly for small molecules on silicon and metals, r²SCAN+rVV10 was off by 0.38 eV on average (70% of their mean size), and too low in 16. On the same structures the error was 0.30 eV (55%) in rev-vdW-DF2, 0.28 eV (51%) in RPBE. These checks, and any counts of repeated searches, are from calculations in our DFT code, another code. On our DFT code's structures for 81 cases, VASP's barriers and energies differed from that code's by a mean 0.016 eV in r²SCAN+rVV10 (1.4% of their mean size), by 0.009 eV or less in HSE06-D3(BJ) and RPBE (under 1%), and by 0.031 eV in rev-vdW-DF2 (3%). In the 38 quickest of 64 cases that were repeated whole, r²SCAN+rVV10's values differed by a median 0.013 eV (1%). But three of those searches ended with another path or site, and had values up to fourfold, or 1.5 eV, apart. RPBE has no dispersion term, so can put a state that dispersion binds, as it does a large adsorbed molecule, far too high. The methods' agreement is therefore also counted without it."], "members": [{"member": "hydroxylated bixbyite In₂O₃(111), with 3.4 bridging OH per nm²", "r²SCAN+rVV10": 2.12, "HSE06-D3(BJ)": 2.43, "rev-vdW-DF2": 1.88, "RPBE": 2.06}, {"member": "α-cristobalite SiO₂(101) with 4.9 single silanols per nm²", "r²SCAN+rVV10": 2.02, "HSE06-D3(BJ)": 2.3, "rev-vdW-DF2": 1.89, "RPBE": 2.15}], "agreement": {"margin": 0.03, "all methods but RPBE": {"on_each_member's_sign": {"agree": 2, "disagree": 0}, "on_each_pair's_order": {"agree": 0, "disagree": 0, "too_close_to_tell": 1}}, "all methods": {"on_each_member's_sign": {"agree": 2, "disagree": 0}, "on_each_pair's_order": {"agree": 0, "disagree": 1}}, "HSE06-D3(BJ) against r²SCAN+rVV10": {"on_each_member's_sign": {"agree": 2, "disagree": 0}, "on_each_pair's_order": {"agree": 1, "disagree": 0}, "mean_difference": 0.295, "mean_absolute_difference_as_percent_of_the_mean_size": 14.3, "mean_absolute_difference_in_changes_between_members_as_percent_of_their_mean_size": 30.0}, "rev-vdW-DF2 against r²SCAN+rVV10": {"on_each_member's_sign": {"agree": 2, "disagree": 0}, "on_each_pair's_order": {"agree": 0, "disagree": 0, "too_close_to_tell": 1}, "mean_difference": -0.185, "mean_absolute_difference_as_percent_of_the_mean_size": 8.9, "mean_absolute_difference_in_changes_between_members_as_percent_of_their_mean_size": 110.0}, "RPBE against r²SCAN+rVV10": {"on_each_member's_sign": {"agree": 2, "disagree": 0}, "on_each_pair's_order": {"agree": 0, "disagree": 1}, "mean_difference": 0.035, "mean_absolute_difference_as_percent_of_the_mean_size": 4.6, "mean_absolute_difference_in_changes_between_members_as_percent_of_their_mean_size": 190.0}}}, {"quantity": "the saddle's energy from the gas, in eV", "methods_and_checks": ["Plane-wave PAW DFT on slabs in VASP 6.6.1, with no zero-point terms. A learned potential proposed the structures, r²SCAN+rVV10 converged them, and any other method is a single point on those. This sort of step hasn't been checked against measurements. Where 17 of our saddles' energies from the gas were set against experiments, mostly for small molecules on silicon and metals, r²SCAN+rVV10 was off by 0.38 eV on average (70% of their mean size), and too low in 16. On the same structures the error was 0.30 eV (55%) in rev-vdW-DF2, 0.28 eV (51%) in RPBE. These checks, and any counts of repeated searches, are from calculations in our DFT code, another code. On our DFT code's structures for 81 cases, VASP's barriers and energies differed from that code's by a mean 0.016 eV in r²SCAN+rVV10 (1.4% of their mean size), by 0.009 eV or less in HSE06-D3(BJ) and RPBE (under 1%), and by 0.031 eV in rev-vdW-DF2 (3%). In the 38 quickest of 64 cases that were repeated whole, r²SCAN+rVV10's values differed by a median 0.013 eV (1%). But three of those searches ended with another path or site, and had values up to fourfold, or 1.5 eV, apart. RPBE has no dispersion term, so can put a state that dispersion binds, as it does a large adsorbed molecule, far too high. The methods' agreement is therefore also counted without it."], "members": [{"member": "hydroxylated bixbyite In₂O₃(111), with 3.4 bridging OH per nm²", "r²SCAN+rVV10": 1.7, "HSE06-D3(BJ)": 2.07, "rev-vdW-DF2": 1.6, "RPBE": 2.06}, {"member": "α-cristobalite SiO₂(101) with 4.9 single silanols per nm²", "r²SCAN+rVV10": 1.73, "HSE06-D3(BJ)": 2.06, "rev-vdW-DF2": 1.68, "RPBE": 2.15}], "agreement": {"margin": 0.03, "all methods but RPBE": {"on_each_member's_sign": {"agree": 2, "disagree": 0}, "on_each_pair's_order": {"agree": 0, "disagree": 0, "too_close_to_tell": 1}}, "all methods": {"on_each_member's_sign": {"agree": 2, "disagree": 0}, "on_each_pair's_order": {"agree": 0, "disagree": 0, "too_close_to_tell": 1}}, "HSE06-D3(BJ) against r²SCAN+rVV10": {"on_each_member's_sign": {"agree": 2, "disagree": 0}, "on_each_pair's_order": {"agree": 0, "disagree": 0, "too_close_to_tell": 1}, "mean_difference": 0.35, "mean_absolute_difference_as_percent_of_the_mean_size": 20.4, "mean_absolute_difference_in_changes_between_members_as_percent_of_their_mean_size": 133.3}, "rev-vdW-DF2 against r²SCAN+rVV10": {"on_each_member's_sign": {"agree": 2, "disagree": 0}, "on_each_pair's_order": {"agree": 0, "disagree": 0, "too_close_to_tell": 1}, "mean_difference": -0.075, "mean_absolute_difference_as_percent_of_the_mean_size": 4.4, "mean_absolute_difference_in_changes_between_members_as_percent_of_their_mean_size": 166.7}, "RPBE against r²SCAN+rVV10": {"on_each_member's_sign": {"agree": 2, "disagree": 0}, "on_each_pair's_order": {"agree": 0, "disagree": 0, "too_close_to_tell": 1}, "mean_difference": 0.39, "mean_absolute_difference_as_percent_of_the_mean_size": 22.7, "mean_absolute_difference_in_changes_between_members_as_percent_of_their_mean_size": 200.0}}}, {"quantity": "the adsorption energy, in eV", "methods_and_checks": ["Plane-wave PAW DFT on slabs in VASP 6.6.1, with no zero-point terms. A learned potential proposed the structures, r²SCAN+rVV10 converged them, and any other method is a single point on those. This sort of step hasn't been checked against measurements. Where 17 of our saddles' energies from the gas were set against experiments, mostly for small molecules on silicon and metals, r²SCAN+rVV10 was off by 0.38 eV on average (70% of their mean size), and too low in 16. On the same structures the error was 0.30 eV (55%) in rev-vdW-DF2, 0.28 eV (51%) in RPBE. These checks, and any counts of repeated searches, are from calculations in our DFT code, another code. On our DFT code's structures for 81 cases, VASP's barriers and energies differed from that code's by a mean 0.016 eV in r²SCAN+rVV10 (1.4% of their mean size), by 0.009 eV or less in HSE06-D3(BJ) and RPBE (under 1%), and by 0.031 eV in rev-vdW-DF2 (3%). In the 38 quickest of 64 cases that were repeated whole, r²SCAN+rVV10's values differed by a median 0.013 eV (1%). But three of those searches ended with another path or site, and had values up to fourfold, or 1.5 eV, apart. RPBE has no dispersion term, so can put a state that dispersion binds, as it does a large adsorbed molecule, far too high. The methods' agreement is therefore also counted without it."], "members": [{"member": "hydroxylated bixbyite In₂O₃(111), with 3.4 bridging OH per nm²", "r²SCAN+rVV10": -0.42, "HSE06-D3(BJ)": -0.36, "rev-vdW-DF2": -0.28, "RPBE": 0.24}, {"member": "α-cristobalite SiO₂(101) with 4.9 single silanols per nm²", "r²SCAN+rVV10": -0.29, "HSE06-D3(BJ)": -0.24, "rev-vdW-DF2": -0.21, "RPBE": 0.15}], "agreement": {"margin": 0.03, "all methods but RPBE": {"on_each_member's_sign": {"agree": 2, "disagree": 0}, "on_each_pair's_order": {"agree": 1, "disagree": 0}}, "all methods": {"on_each_member's_sign": {"agree": 0, "disagree": 2}, "on_each_pair's_order": {"agree": 0, "disagree": 1}}, "HSE06-D3(BJ) against r²SCAN+rVV10": {"on_each_member's_sign": {"agree": 2, "disagree": 0}, "on_each_pair's_order": {"agree": 1, "disagree": 0}, "mean_difference": 0.055, "mean_absolute_difference_as_percent_of_the_mean_size": 15.5, "mean_absolute_difference_in_changes_between_members_as_percent_of_their_mean_size": 7.7}, "rev-vdW-DF2 against r²SCAN+rVV10": {"on_each_member's_sign": {"agree": 2, "disagree": 0}, "on_each_pair's_order": {"agree": 1, "disagree": 0}, "mean_difference": 0.11, "mean_absolute_difference_as_percent_of_the_mean_size": 31.0, "mean_absolute_difference_in_changes_between_members_as_percent_of_their_mean_size": 46.2}, "RPBE against r²SCAN+rVV10": {"on_each_member's_sign": {"agree": 0, "disagree": 2}, "on_each_pair's_order": {"agree": 0, "disagree": 1}, "mean_difference": 0.55, "mean_absolute_difference_as_percent_of_the_mean_size": 154.9, "mean_absolute_difference_in_changes_between_members_as_percent_of_their_mean_size": 169.2}}}, {"quantity": "the reaction energy, in eV", "methods_and_checks": ["Plane-wave PAW DFT on slabs in VASP 6.6.1, with no zero-point terms. A learned potential proposed the structures, r²SCAN+rVV10 converged them, and any other method is a single point on those. This sort of step hasn't been checked against measurements. Where 17 of our saddles' energies from the gas were set against experiments, mostly for small molecules on silicon and metals, r²SCAN+rVV10 was off by 0.38 eV on average (70% of their mean size), and too low in 16. On the same structures the error was 0.30 eV (55%) in rev-vdW-DF2, 0.28 eV (51%) in RPBE. These checks, and any counts of repeated searches, are from calculations in our DFT code, another code. On our DFT code's structures for 81 cases, VASP's barriers and energies differed from that code's by a mean 0.016 eV in r²SCAN+rVV10 (1.4% of their mean size), by 0.009 eV or less in HSE06-D3(BJ) and RPBE (under 1%), and by 0.031 eV in rev-vdW-DF2 (3%). In the 38 quickest of 64 cases that were repeated whole, r²SCAN+rVV10's values differed by a median 0.013 eV (1%). But three of those searches ended with another path or site, and had values up to fourfold, or 1.5 eV, apart. RPBE has no dispersion term, so can put a state that dispersion binds, as it does a large adsorbed molecule, far too high. The methods' agreement is therefore also counted without it."], "members": [{"member": "hydroxylated bixbyite In₂O₃(111), with 3.4 bridging OH per nm²", "r²SCAN+rVV10": -2.58, "HSE06-D3(BJ)": -2.65, "rev-vdW-DF2": -2.45, "RPBE": -2.27}, {"member": "α-cristobalite SiO₂(101) with 4.9 single silanols per nm²", "r²SCAN+rVV10": -2.61, "HSE06-D3(BJ)": -2.71, "rev-vdW-DF2": -2.45, "RPBE": -2.3}], "agreement": {"margin": 0.03, "all methods but RPBE": {"on_each_member's_sign": {"agree": 2, "disagree": 0}, "on_each_pair's_order": {"agree": 0, "disagree": 0, "too_close_to_tell": 1}}, "all methods": {"on_each_member's_sign": {"agree": 2, "disagree": 0}, "on_each_pair's_order": {"agree": 0, "disagree": 0, "too_close_to_tell": 1}}, "HSE06-D3(BJ) against r²SCAN+rVV10": {"on_each_member's_sign": {"agree": 2, "disagree": 0}, "on_each_pair's_order": {"agree": 0, "disagree": 0, "too_close_to_tell": 1}, "mean_difference": -0.085, "mean_absolute_difference_as_percent_of_the_mean_size": 3.3, "mean_absolute_difference_in_changes_between_members_as_percent_of_their_mean_size": null}, "rev-vdW-DF2 against r²SCAN+rVV10": {"on_each_member's_sign": {"agree": 2, "disagree": 0}, "on_each_pair's_order": {"agree": 0, "disagree": 0, "too_close_to_tell": 1}, "mean_difference": 0.145, "mean_absolute_difference_as_percent_of_the_mean_size": 5.6, "mean_absolute_difference_in_changes_between_members_as_percent_of_their_mean_size": null}, "RPBE against r²SCAN+rVV10": {"on_each_member's_sign": {"agree": 2, "disagree": 0}, "on_each_pair's_order": {"agree": 0, "disagree": 0, "too_close_to_tell": 1}, "mean_difference": 0.31, "mean_absolute_difference_as_percent_of_the_mean_size": 11.9, "mean_absolute_difference_in_changes_between_members_as_percent_of_their_mean_size": null}}}]}